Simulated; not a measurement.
{"formula": "Ca2MgZn2", "space_group": "C2/c", "property": "electric field gradients and quadrupole couplings", "method": {"name": "r²SCAN", "program": "dft", "known_error": "In our tests on 74 crystals, 83 quadrupole couplings of various elements lay typically 10% from the measured ones, and within 25% four times in five, though small ones can be far off."}, "notes": ["The gradients are for atoms at rest. Vzz is the tensor's principal value of largest size. A coupling is the size of eQVzz/h, for the isotope's tabulated quadrupole moment Q (Stone, IAEA, INDC(NDS)-0833, 2021)."], "caution": "Some of these results are doubtful; see the notes after them.", "values": {"sites": {"Ca": {"Vzz_1e21_V_per_m2": 1.47, "asymmetry": 0.72, "isotope": "43Ca", "quadrupole_coupling_size_MHz": 1.45, "highest_NQR_line_MHz": 0.294}, "Mg": {"Vzz_1e21_V_per_m2": -0.59, "asymmetry": 0.94, "isotope": "25Mg", "quadrupole_coupling_size_MHz": 2.85, "highest_NQR_line_MHz": 0.763}, "Zn": {"Vzz_1e21_V_per_m2": 2.03, "asymmetry": 0.71, "Vzz_axis": "at 89° to its shortest bond (to Zn)", "isotope": "67Zn", "quadrupole_coupling_size_MHz": 5.98, "highest_NQR_line_MHz": 1.66}}}, "structure": {"cell": {"a": 10.352, "b": 5.962, "c": 8.381, "beta": 103.51}, "sites": [["Ca", "8f", 0.1476, 0.1457, 0.1468], ["Mg", "4e", 0, 0.6348, 0.25], ["Zn", "8f", 0.1434, 0.3504, 0.4998]], "relaxed_in": "r²SCAN", "starting_structure": "a calculated one from the Alexandria database"}, "ground_state": {"method": "r²SCAN", "program": "dft", "energy_above_hull_meV_per_atom": 9, "magnetic_order": "none"}, "notes_on_the_results": {"notes": ["At Ca and Mg, a coarser mesh of k-points may change the gradient by up to a quarter, or by 0.04 × 10²¹ V/m² where it is small.", "Where the asymmetry is near 1, Vzz's sign and axis say little."]}, "run_times": {"this_property": ["r²SCAN single point with electric field gradients, 2 runs (10 atoms): 14 s (784 k-points) and 55 s (1,568 k-points) on 16 vCPUs."]}}